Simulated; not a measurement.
{"series": "2.86 guests per nm² at the asymmetric 33.6° boundary (-2 -13 5)/(-3 -3 2) (Σ33) of Mo (bcc)", "what_changes": "the guest", "about": "These values are gathered from the members' own records, and the series may have further members that aren't given here. A pair of members is compared in the methods that have both. The methods disagree on it if two put it in opposite orders, each by more than any stated margin, and it's otherwise too close to tell if one is within that margin. Signs are counted likewise. A percentage is null where the mean size is within the margin. Agreement between methods doesn't show that they're right.", "quantities": [{"quantity": "the added specific resistance at 300 K, in fΩ m²", "methods_and_checks": ["Plane-wave DFT, of one flat boundary in a small repeat, which r²SCAN relaxed from learned potentials' proposals. Clean, it has about 0.84 fΩ m² in r²SCAN. A resistance is from the Landauer transmission, and leaves out the perfect crystals' ballistic one. We found no usable measurement of what a known amount of an impurity adds to a boundary's resistance. On elemental metals' clean boundaries this method missed its lab check, as in earlier studies, since real polycrystals resisted up to several times as much. These energies haven't been compared with measurements."], "members": [{"member": "C", "note": "Fewer than two of the independent searches ended on a form that r²SCAN puts within 0.03 J/m² of this one, so a lower one may well exist.", "r²SCAN": 0.175, "PBEsol": 0.163, "LAK": 0.182}, {"member": "O", "r²SCAN": 0.134, "PBEsol": 0.124, "LAK": 0.14}], "agreement": {"margin": 0.01, "all methods": {"on_each_member's_sign": {"agree": 2, "disagree": 0}, "on_each_pair's_order": {"agree": 1, "disagree": 0}}, "PBEsol against r²SCAN": {"on_each_member's_sign": {"agree": 2, "disagree": 0}, "on_each_pair's_order": {"agree": 1, "disagree": 0}, "mean_difference": -0.011, "mean_absolute_difference_as_percent_of_the_mean_size": 7.1, "mean_absolute_difference_in_changes_between_members_as_percent_of_their_mean_size": 4.9}, "LAK against r²SCAN": {"on_each_member's_sign": {"agree": 2, "disagree": 0}, "on_each_pair's_order": {"agree": 1, "disagree": 0}, "mean_difference": 0.0065, "mean_absolute_difference_as_percent_of_the_mean_size": 4.2, "mean_absolute_difference_in_changes_between_members_as_percent_of_their_mean_size": 2.4}}}, {"quantity": "the segregation energy from the bulk, in eV for each guest, which favours the boundary if negative", "methods_and_checks": ["Plane-wave DFT, of one flat boundary in a small repeat, which r²SCAN relaxed from learned potentials' proposals. Clean, it has about 0.84 fΩ m² in r²SCAN. A resistance is from the Landauer transmission, and leaves out the perfect crystals' ballistic one. We found no usable measurement of what a known amount of an impurity adds to a boundary's resistance. On elemental metals' clean boundaries this method missed its lab check, as in earlier studies, since real polycrystals resisted up to several times as much. These energies haven't been compared with measurements."], "members": [{"member": "C", "note": "Fewer than two of the independent searches ended on a form that r²SCAN puts within 0.03 J/m² of this one, so a lower one may well exist.", "r²SCAN": -2.34, "PBEsol": -2.31, "RPBE": -2.13}, {"member": "O", "r²SCAN": -2.81, "PBEsol": -2.79, "RPBE": -2.65}], "agreement": {"margin": 0.1, "all methods": {"on_each_member's_sign": {"agree": 2, "disagree": 0}, "on_each_pair's_order": {"agree": 1, "disagree": 0}}, "PBEsol against r²SCAN": {"on_each_member's_sign": {"agree": 2, "disagree": 0}, "on_each_pair's_order": {"agree": 1, "disagree": 0}, "mean_difference": 0.025, "mean_absolute_difference_as_percent_of_the_mean_size": 1.0, "mean_absolute_difference_in_changes_between_members_as_percent_of_their_mean_size": 2.1}, "RPBE against r²SCAN": {"on_each_member's_sign": {"agree": 2, "disagree": 0}, "on_each_pair's_order": {"agree": 1, "disagree": 0}, "mean_difference": 0.185, "mean_absolute_difference_as_percent_of_the_mean_size": 7.2, "mean_absolute_difference_in_changes_between_members_as_percent_of_their_mean_size": 10.6}}}]}